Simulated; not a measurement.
{"material": "amorphous Sc₀.₇Zr₀.₃O₁.₂N₀.₃ on GaN", "family": "amorphous insulators on GaN and silicon carbide", "design": {"channel": "GaN", "host": "Sc", "guest": "Zr", "share": 0.3, "nitrogen": 0.2}, "what": "one cell of amorphous Sc₀.₇Zr₀.₃O₁.₂N₀.₃", "formula": "Sc28Zr12N12O48", "method": "Quenched from the melt with the learned potential PET-MAD, which also gave the vibrations, and relaxed with its cell in r²SCAN (our DFT code). The gap with vibrations is from one snapshot, so its difference from the gap at rest is noisy. A gap is at Γ. It passes over one filled level for every 20 anions, and up to as many empty ones that are spread over fewer than ten atoms. The optical permittivity is from r²SCAN in VASP.", "check_against_measurements": {"summary": "Barriers for holes were compared with 18 photoemission values from three groups, mostly of simple oxides on GaN. A change of insulator within one group's values was 0.63 eV off, against 1.03 eV for predicting no change, but among the metal oxides alone it was hardly better than predicting no change. Barriers for electrons failed the same check (1.6 eV off, no better than no change), and oxynitrides, the interface's own dipole and the other properties are unchecked.", "properties": {"barrier for holes": {"bar": "missed, with an error in a change of 0.63 eV, where 0.5 was allowed and predicting no change gives 1.03", "least_change_taken_as_resolved": "0.65 eV"}}, "failed": {"barrier for electrons": "an error in a change of 1.63 eV, against a bar of 0.50 and 1.60 for predicting no change"}}, "known_limit": "Against 12 measured cases on GaN and SiC, ten of this method's conduction edges were within about 0.8 eV, as often high as low. MgO's was about 3 eV too low, and that of an oxide of Al and Ti 1.5 eV too high. So a change in the barrier for electrons between insulators was no better than predicting none.", "caveats": ["By our own rule, a cell is partly crystallised if its cations' strongest Bragg peak is over half a perfect crystal's. Glassy ones have 0.15 to 0.4 of it, and some lie between.", "The hybrid's gaps of these glasses can miss those of real films by about 2 eV either way. Silica's is 9.9 eV against a measured 8.9 (Afanas'ev and Stesmans, 2000), and MgO's barriers on GaN are 2.3 eV for holes and 0.1 for electrons, against a measured 1.2 and 2.8 (Supardan and colleagues, 2019)."], "quench_ps": 13.8, "partly_crystallised": false, "density_g_cm3": 4.125, "optical_permittivity_zz": 4.803, "gap_ev": {"r2scan": 3.282, "hse06": 4.233, "dielectric_dependent_pbe0": 4.629, "dielectric_dependent_pbe0_with_vibrations": 4.343}, "cations": {"Sc": {"anions_around": 5.607, "median_bond_angstrom": 2.111}, "Zr": {"anions_around": 6.0, "median_bond_angstrom": 2.132}}, "largest_force_left_ev_angstrom": 0.028, "structure_from_learned_potential": {"lattice_angstrom": [[11.019, 0.0, 0.0], [0.0, 11.019, 0.0], [0.0, 0.0, 11.019]], "sites_fractional": [["O", 0.1009, 0.0163, 0.825], ["Sc", 0.2728, 0.1702, 0.187], ["Sc", 0.3941, 0.1367, 0.443], ["Sc", 0.1932, 0.2903, 0.9343], ["O", 0.6331, 0.0066, 0.1624], ["O", 0.2244, 0.5701, 0.2251], ["O", 0.3077, 0.8674, 0.8912], ["Sc", 0.8255, 0.221, 0.4541], ["Sc", 0.1174, 0.5241, 0.8597], ["Zr", 0.9221, 0.3679, 0.7224], ["O", 0.2467, 0.2552, 0.5333], ["N", 0.9504, 0.1974, 0.3047], ["Sc", 0.1383, 0.8034, 0.8417], ["Sc", 0.548, 0.3562, 0.3059], ["O", 0.8636, 0.9457, 0.5447], ["O", 0.1278, 0.152, 0.0417], ["O", 0.8724, 0.7662, 0.0656], ["O", 0.5739, 0.4435, 0.93], ["Sc", 0.8306, 0.4965, 0.4555], ["N", 0.3052, 0.174, 0.8328], ["Sc", 0.1678, 0.7215, 0.1163], ["Sc", 0.439, 0.8483, 0.0268], ["O", 0.6265, 0.9762, 0.7018], ["O", 0.1729, 0.3118, 0.2654], ["N", 0.4777, 0.7352, 0.6466], ["Zr", 0.4486, 0.3185, 0.8598], ["O", 0.0848, 0.3209, 0.79], ["Zr", 0.3928, 0.6062, 0.7701], ["O", 0.4833, 0.7686, 0.3717], ["Sc", 0.8672, 0.6434, 0.9175], ["N", 0.3599, 0.2749, 0.0506], ["O", 0.1132, 0.8941, 0.0582], ["Sc", 0.1233, 0.678, 0.5928], ["O", 0.8622, 0.0102, 0.079], ["O", 0.5761, 0.9323, 0.9321], ["N", 0.7682, 0.5395, 0.0577], ["O", 0.3705, 0.019, 0.0871], ["Sc", 0.9674, 0.8852, 0.1651], ["O", 0.4888, 0.6922, 0.9135], ["O", 0.5992, 0.2034, 0.9441], ["N", 0.438, 0.4445, 0.6902], ["Zr", 0.686, 0.1328, 0.7845], ["Sc", 0.3074, 0.4443, 0.1021], ["O", 0.1117, 0.419, 0.0401], ["Zr", 0.1062, 0.1964, 0.4166], ["O", 0.3265, 0.0181, 0.5885], ["Sc", 0.9592, 0.1049, 0.959], ["O", 0.2376, 0.7731, 0.4856], ["O", 0.7925, 0.2991, 0.8333], ["Sc", 0.8539, 0.7935, 0.4552], ["O", 0.1872, 0.5246, 0.4958], ["N", 0.4765, 0.507, 0.1727], ["Zr", 0.6028, 0.3452, 0.5941], ["N", 0.2135, 0.6492, 0.754], ["O", 0.8839, 0.2509, 0.0598], ["O", 0.6952, 0.518, 0.5845], ["O", 0.0742, 0.6708, 0.9604], ["N", 0.9441, 0.5338, 0.7841], ["O", 0.6784, 0.8195, 0.4846], ["Sc", 0.3408, 0.422, 0.5284], ["N", 0.7349, 0.188, 0.6113], ["O", 0.9328, 0.3593, 0.5347], ["O", 0.6565, 0.2673, 0.167], ["O", 0.8132, 0.8431, 0.282], ["O", 0.9633, 0.6459, 0.4839], ["Sc", 0.724, 0.3454, 0.9992], ["Sc", 0.5902, 0.8207, 0.7859], ["Sc", 0.09, 0.5746, 0.351], ["Zr", 0.6221, 0.883, 0.3047], ["N", 0.9413, 0.486, 0.2739], ["Sc", 0.9672, 0.9859, 0.6839], ["Zr", 0.0041, 0.3381, 0.1801], ["O", 0.7111, 0.3553, 0.4078], ["Sc", 0.2161, 0.136, 0.673], ["O", 0.4615, 0.5315, 0.4251], ["Sc", 0.5178, 0.1476, 0.1001], ["O", 0.2262, 0.0849, 0.3474], ["O", 0.3063, 0.4641, 0.9079], ["Sc", 0.6857, 0.0093, 0.5356], ["Zr", 0.3893, 0.8544, 0.5262], ["O", 0.5359, 0.2291, 0.7264], ["Sc", 0.7221, 0.8806, 0.0263], ["N", 0.4806, 0.2972, 0.4726], ["O", 0.6075, 0.7692, 0.1339], ["O", 0.7384, 0.7599, 0.869], ["O", 0.0385, 0.8183, 0.6914], ["O", 0.5129, 0.9883, 0.4335], ["O", 0.4392, 0.1934, 0.2659], ["Zr", 0.5815, 0.5879, 0.0446], ["O", 0.0529, 0.1136, 0.5788], ["O", 0.7326, 0.076, 0.3678], ["O", 0.7353, 0.6242, 0.356], ["Sc", 0.7838, 0.1341, 0.2018], ["Sc", 0.5858, 0.6459, 0.5028], ["Sc", 0.3921, 0.6335, 0.2839], ["O", 0.8547, 0.046, 0.824], ["Zr", 0.8419, 0.6334, 0.2059], ["O", 0.3423, 0.7527, 0.1426], ["O", 0.0308, 0.7265, 0.244], ["Zr", 0.2509, 0.0341, 0.9427]]}, "structure_after_r2scan": {"lattice_angstrom": [[10.941, -0.071, 0.145], [-0.071, 10.974, 0.196], [0.145, 0.196, 11.036]], "sites_fractional": [["O", 0.1131, 0.9963, 0.812], ["Sc", 0.2628, 0.1678, 0.1882], ["Sc", 0.389, 0.1309, 0.4434], ["Sc", 0.1866, 0.2887, 0.9304], ["O", 0.6322, 0.0128, 0.1615], ["O", 0.2249, 0.5782, 0.2161], ["O", 0.3073, 0.8628, 0.9075], ["Sc", 0.8253, 0.219, 0.4594], ["Sc", 0.1219, 0.5366, 0.8731], ["Zr", 0.9167, 0.3563, 0.7263], ["O", 0.2442, 0.2512, 0.5399], ["N", 0.9515, 0.202, 0.3096], ["Sc", 0.1558, 0.8049, 0.8159], ["Sc", 0.5464, 0.3602, 0.3105], ["O", 0.8575, 0.9436, 0.5521], ["O", 0.116, 0.1549, 0.04], ["O", 0.8797, 0.7787, 0.0561], ["O", 0.5735, 0.452, 0.9256], ["Sc", 0.8343, 0.4949, 0.4542], ["N", 0.2972, 0.1748, 0.8356], ["Sc", 0.1808, 0.7386, 0.1098], ["Sc", 0.4522, 0.8613, 0.0286], ["O", 0.6023, 0.9756, 0.6928], ["O", 0.1764, 0.3181, 0.2587], ["N", 0.4835, 0.7286, 0.6431], ["Zr", 0.4468, 0.3159, 0.8658], ["O", 0.0466, 0.2599, 0.8101], ["Zr", 0.4003, 0.5987, 0.7698], ["O", 0.4903, 0.7608, 0.3694], ["Sc", 0.8723, 0.6506, 0.9145], ["N", 0.3547, 0.2757, 0.0501], ["O", 0.1304, 0.9128, 0.0837], ["Sc", 0.1264, 0.6681, 0.5849], ["O", 0.8672, 0.0262, 0.0803], ["O", 0.5901, 0.9456, 0.9191], ["N", 0.7695, 0.5478, 0.0551], ["O", 0.3722, 0.0239, 0.0832], ["Sc", 0.9689, 0.897, 0.1636], ["O", 0.4923, 0.6998, 0.9092], ["O", 0.5918, 0.2084, 0.9495], ["N", 0.4407, 0.4405, 0.6872], ["Zr", 0.6682, 0.1167, 0.7935], ["Sc", 0.3012, 0.4407, 0.1062], ["O", 0.1098, 0.4241, 0.0364], ["Zr", 0.1034, 0.2014, 0.4251], ["O", 0.3225, 0.0046, 0.5911], ["Sc", 0.9365, 0.1483, 0.9428], ["O", 0.2427, 0.7646, 0.4725], ["O", 0.8005, 0.2698, 0.8515], ["Sc", 0.8576, 0.7958, 0.4589], ["O", 0.1885, 0.5188, 0.4869], ["N", 0.4747, 0.5074, 0.171], ["Zr", 0.6021, 0.3387, 0.5949], ["N", 0.223, 0.6459, 0.7429], ["O", 0.8768, 0.2685, 0.0719], ["O", 0.6996, 0.5133, 0.5867], ["O", 0.0832, 0.6903, 0.9521], ["N", 0.9521, 0.5167, 0.798], ["O", 0.6798, 0.8174, 0.4828], ["Sc", 0.3403, 0.4165, 0.5316], ["N", 0.7359, 0.1831, 0.621], ["O", 0.9368, 0.356, 0.5384], ["O", 0.6519, 0.2751, 0.1699], ["O", 0.8202, 0.8466, 0.2835], ["O", 0.9648, 0.6448, 0.4816], ["Sc", 0.7181, 0.3518, 0.0028], ["Sc", 0.5926, 0.8164, 0.7812], ["Sc", 0.0906, 0.5815, 0.3439], ["Zr", 0.6275, 0.8798, 0.2977], ["N", 0.9406, 0.4928, 0.2744], ["Sc", 0.96, 0.9754, 0.6908], ["Zr", 0.0027, 0.3453, 0.1841], ["O", 0.712, 0.3541, 0.4124], ["Sc", 0.2125, 0.1213, 0.6792], ["O", 0.4677, 0.5212, 0.4209], ["Sc", 0.5132, 0.1543, 0.11], ["O", 0.2184, 0.087, 0.3545], ["O", 0.3036, 0.4636, 0.9047], ["Sc", 0.6804, 0.0041, 0.5336], ["Zr", 0.3927, 0.8479, 0.522], ["O", 0.5319, 0.2245, 0.7332], ["Sc", 0.7454, 0.8993, 0.001], ["N", 0.48, 0.2878, 0.4775], ["O", 0.6199, 0.7757, 0.1248], ["O", 0.7488, 0.7649, 0.8553], ["O", 0.0365, 0.809, 0.68], ["O", 0.5091, 0.9831, 0.4266], ["O", 0.4283, 0.1996, 0.2691], ["Zr", 0.5825, 0.5957, 0.0426], ["O", 0.0471, 0.1072, 0.5818], ["O", 0.7324, 0.0792, 0.3703], ["O", 0.7353, 0.6245, 0.3552], ["Sc", 0.7836, 0.1412, 0.2045], ["Sc", 0.5887, 0.6394, 0.4993], ["Sc", 0.3913, 0.6318, 0.2846], ["O", 0.8405, 0.0245, 0.8413], ["Zr", 0.8424, 0.6418, 0.2026], ["O", 0.3562, 0.7626, 0.1491], ["O", 0.0313, 0.7301, 0.2344], ["Zr", 0.2384, 0.0274, 0.9524]]}, "run_times": ["r²SCAN and HSE06 on the channel's crystal in our DFT code (4 atoms): 11 s on 16 vCPUs (Intel Xeon).", "melt, quench and vibrations of the glass with PET-MAD, 6 runs (100 atoms): 1,825 to 1,915 s each on 4 vCPUs (AMD EPYC).", "r²SCAN relaxation of the glass in our DFT code, 6 runs (100 atoms): 185 to 1,062 s each on 16 vCPUs (AMD EPYC, Intel Xeon).", "levels of the glass in our DFT code, once with HSE06 and twice with dielectric-dependent PBE0, 6 runs (100 atoms): 205 to 370 s each on 16 vCPUs (AMD EPYC, Intel Xeon).", "melt and quench of the insulator on the channel with PET-MAD, 10 runs (286 atoms): 1,325 to 2,930 s each on 16 vCPUs (AMD EPYC).", "r²SCAN relaxation of the stack in our DFT code, 10 runs (376 atoms): 359 to 1,018 s each on 16 vCPUs (AMD EPYC, Intel Xeon)."]}